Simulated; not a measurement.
{"formula": "IrSi", "space_group": "Pnma", "property": "relaxed structure and ground state", "method": {"name": "PBE+D3", "program": "dft", "in_general": "The crystal is relaxed with density functional theory in a plane-wave PAW code, using PBE+D3, with spin. That is PBE, a GGA functional, with the D3(BJ) correction for dispersion forces. DFT starts from a learned potential's guess (PET-MAD or PET-OMat) where that lies near the starting structure, and from the starting structure too where the guess goes far. A few collinear magnetic orders are tried wherever a moment survives, and the relaxation keeps the starting symmetry unless such an order lowers it. All this is at 0 K, for perfectly ordered crystals, without zero-point energy, spin–orbit coupling or a Hubbard U."}, "structure": {"cell": {"a": 5.54, "b": 3.207, "c": 6.283}, "sites": [["Ir", "4c", 0.004, 0.25, 0.2041], ["Si", "4c", 0.1817, 0.25, 0.5613]], "relaxed_in": "PBE+D3", "starting_structure": "a measured one from the Crystallography Open Database", "before_relaxation": {"space_group": "Pnma", "cell": {"a": 5.558, "b": 3.211, "c": 6.273}, "sites": [["Ir", "4c", 0.005, 0.25, 0.2], ["Si", "4c", 0.19, 0.25, 0.57]]}}, "values": {"volume_Å3_per_atom": 13.96, "density_g_per_cm3": 13.11, "formation_energy_eV_per_atom": -0.74, "band_gap_eV": 0.0, "magnetic_order": "none"}, "measured": ["Measured at an unlisted temperature: a = 5.558 Å, b = 3.211 Å and c = 6.273 Å (Korst et al., Journal of Physical Chemistry 61, 1541, 1957; COD 1527672). The relaxed volume is 0.3% smaller. In the measured cell, the relaxed fractional coordinates put every atom within 0.08 Å of its measured place."], "notes_on_the_results": {"notes": ["Relaxed IrSi: space group Pnma, 8 atoms in the primitive cell, 13.96 Å³ per atom, 13.11 g/cm³", "Neighbours: Ir has 6 Si at 2.41 to 2.53 Å and 4 Ir (2 at 2.83 and 2 at 3.02 Å). Si has 6 Ir at 2.41 to 2.53 Å and 2 Si at 2.69 Å.", "Formation energy: −0.740 eV per atom, from fcc Ir (space group Fm-3m) and Si (space group Fd-3m).", "Magnetism: no moments. No lower state came from starting with parallel spins.", "Band gap (PBE+D3): none, so it is a metal. The density of states at the Fermi level, averaged over about 0.1 eV, is 0.37 per eV per atom."]}, "run_times": {"this_calculation": ["PBE+D3 single point, 5 runs (8 atoms): from 5 s (90 k-points, spin-polarised) to 13 s (792 k-points) on 4 vCPUs (AMD EPYC), summing to 42 s.", "PBE+D3 relaxation, 2 runs (8 atoms): 15 s (320 k-points, 9 steps) and 15 s (360 k-points, 6 steps) on 4 vCPUs (AMD EPYC).", "PBE+D3 single point with band energies (8 atoms, 400 k-points, bands at 325 k-points): 16 s on 4 vCPUs (AMD EPYC).", "s-dftd3, D3 dispersion energies at several volumes (8 atoms): 1 s on 4 vCPUs (Intel Xeon).", "Together these used 5.9 vCPU-minutes."]}}